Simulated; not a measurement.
{"subject": "Diffusion of one Mg adatom on Rh(111)", "series": ["Adatoms on Rh(111), in which the adatom changes", "Mg adatoms on metals' close-packed faces, in which the substrate's metal changes"], "substrate": "The cell has Rh₆₄ and one adatom, in 10.69 × 10.69 Å at 60°, and is 22.1 Å high. It was cut from the fcc crystal (a = 3.780 Å in PBEsol), with close-packed rows along x, and its lowest 32 atoms are held. The clean slab was relaxed in each semilocal method, also from one random shake, which found nothing lower by over 0.02 eV. No other reconstruction was tried, whatever the real face does.", "method": {"PBEsol": "Plane-wave PAW in the DFT code, with a cutoff of 420 eV (the middle of a smooth one), 3 × 3 k-points centred on Γ, Gaussian smearing of 0.15 eV extrapolated to zero, and a dipole correction. Sites and saddles were run without spin, unless a test of each found a lower magnetic state. Each site and saddle is converged to 0.03 eV/Å on DFT's own forces, and each saddle's DFT curvature along its path is negative or nearly zero, unless a doubt says otherwise. Forces had an SCF tolerance of 1e-6 eV an atom, which is looser than the default. Each energy had the default, and the program's search for lower electronic states. In a magnetic slab that search keeps the order of the slab's moments.", "r²SCAN+rVV10": "Converged in the same way at its own lattice constant (+0.2%), with a cutoff of 450 eV. Its points began at PBEsol's, and it had no search of its own for other sites or paths.", "RPBE": "Converged in the same way at its own lattice constant (+1.9%), with a cutoff of 420 eV. Its points began at PBEsol's, and it had no search of its own for other sites or paths.", "search": "The learned potential PET-MAD-S v1.6.0, corrected to this case's 12 PBEsol points, proposed the structures. From 6 unlike places it found 2 sites and traced 1 path between sites, and 4 exchanges with one surface atom, of which DFT followed the lowest if it came within about 0.6 eV of the hops. Every energy here is DFT's, but which sites a saddle joins, and the stability of each point in other directions, rest on that corrected potential. An exchange that DFT didn't follow can still end far below the adatom's lowest site.", "left_out": "The energies have no zero-point or thermal part, and no spin–orbit coupling. The cell is neutral, and the surface has no defects but those named."}, "known_errors": ["Against 87 measured barriers on flat faces, mostly of metals, r²SCAN+rVV10's median error is 26% (0.08 eV), more often too high than too low, which misses our mark of 20%. Between cases that share an adatom or a substrate and differ by over 0.1 eV, it has the right order in 169 of 186 pairs, with a mean error of 47% of the mean difference. The measurements have errors too, and those of different laboratories sometimes differ severalfold. On the 67 that all three have, the median errors are 25% in r²SCAN+rVV10, 26% in PBEsol and 19% in RPBE.", "Against 26 measured adsorption energies of metal atoms, nearly all on metals, r²SCAN+rVV10's median error is 26% (0.53 eV; always guessing the measured median gives 15%), and it binds too strongly in 21. That misses our mark of 10%.", "A harder search from other starts, begun on another potential, was made for 24 random cases of this sort. It changed none of 31 barriers by over 0.03 eV, and 2 more had a value in only one of the searches. Rearranged structures are only met by chance, and it met one over 0.1 eV below the usual search's lowest in 1 of those cases. In one its lowest site was 1.6 eV (20%) higher.", "In 15 random cases on flat metals, two more layers with a finer k-mesh and more vacuum changed barriers by a mean of 0.01 eV (2% of their mean size) and at most 0.03 eV, and adsorption energies by a mean of 0.04 eV (1% or less of their mean size) and at most 0.14 eV. In 1 case the larger cell gave no barrier. In one more the two cells' lowest sites were unlike structures, 2.8 eV apart.", "In 11 random cases on flat metals, a wider cell changed barriers by a mean of 0.01 eV (3% of their mean size) and at most 0.07 eV, and adsorption energies by a mean of 0.04 eV (1% of their mean size) and at most 0.11 eV. In one more the two cells' lowest sites were unlike structures, 1.1 eV apart."], "meanings": "An adsorption energy is from the clean slab and the free atom, and is negative where the atom binds. A barrier for hopping is the highest saddle on the lowest route that was found from the adatom's lowest site to a copy of it, less that site's energy. A structure counts as rearranged, and not as a site, if an atom of the slab has left its place, or if the adatom lies over 2 Å below where it would touch the slab from above (by covalent radii).", "doubts": ["Some of these results are doubtful; see the notes after them."], "energies_eV": {"barrier for hopping, in the easiest direction": {"PBEsol": 0.084, "r²SCAN+rVV10": 0.086, "RPBE": 0.077}, "adsorption energy": {"PBEsol": -2.733, "r²SCAN+rVV10": -2.827, "RPBE": -2.074}}, "agreement_between_methods": ["The barrier for hopping spans 0.009 eV among these 3 methods, or 11% of their mean size.", "The adsorption energy spans 0.753 eV among these 3 methods, or 30% of their mean size.", "They agree on the sign of each energy that more than one of them gives."], "rates_per_second": {"about": "At 25, 100, 250 and 400 °C, for crossing one copy of that saddle from the site that its barrier counts from, by transition-state theory with no tunnelling or recrossing. Every method takes PBEsol's prefactors, which treat the adatom alone, on a held slab, as a quantum harmonic oscillator. The prefactors haven't been checked against measurements, and an error of 0.1 eV in a barrier changes a rate 49-fold at 25 °C and 5.6-fold at 400 °C.", "hopping, in the easiest direction": {"prefactor": "2.6e12, 2.6e12, 2.6e12, 2.6e12 (from vibrations of 3.6, 3.6 and 8.6 THz at the site, and 4.8 and 8.7 THz across the saddle)", "note": "The barrier is under 3 kT from 25 °C in RPBE, and from 100 °C in PBEsol and r²SCAN+rVV10. The motion is then no longer by separate hops, and the rate is only a scale.", "PBEsol": "1.0e11, 1.9e11, 4.1e11, 6.2e11", "r²SCAN+rVV10": "9.3e10, 1.8e11, 3.9e11, 6.0e11", "RPBE": "1.3e11, 2.4e11, 4.8e11, 7.0e11", "fastest_over_slowest": "1.4, 1.3, 1.2, 1.2"}}, "routes_in_PBEsol": {"barrier for hopping, in the easiest direction": "Routes of this height span the whole plane. On the corrected potential one of them has 2 moves, of 1.5 and 1.5 Å, and advances by (-2.7, 0.0) Å."}, "sites_and_saddles_in_PBEsol": {"lowest site": {"place": "an hcp hollow (above an atom of the second layer)", "nearest_neighbours_A": "3 Rh at 2.58", "height_over_the_clean_slab's_outermost_atom_A": 2.04, "most_displaced_atom_of_the_slab": "Rh, by 0.05 Å", "adatom's_Bader_charge_e": 1.24, "adatom's_Hirshfeld_moment_muB": 0.0, "change_in_the_work_function_eV": -1.02, "atoms_around_the_adatom_A": "Mg 0.00 0.00 0.00; Rh -1.38 0.80 -2.03; Rh 0.00 -1.59 -2.03; Rh 1.38 0.80 -2.03; Rh -2.68 -1.55 -2.03; Rh 0.00 3.09 -2.03; Rh 2.68 -1.55 -2.03; Rh 0.00 0.00 -4.17"}, "saddle of the hop": {"energy_over_the_lowest_site_eV": 0.084, "place": "a bridge", "nearest_neighbours_A": "2 Rh at 2.51", "height_over_the_clean_slab's_outermost_atom_A": 2.07, "most_displaced_atom_of_the_slab": "Rh, by 0.06 Å", "adatom's_Bader_charge_e": 1.22, "adatom's_Hirshfeld_moment_muB": 0.0, "change_in_the_work_function_eV": -1.04, "adatom's_rough_share_of_the_motion_along_the_path": 0.99, "atoms_around_the_adatom_A": "Mg 0.00 0.00 0.00; Rh -0.65 1.24 -2.08; Rh 0.75 -1.19 -2.08; Rh -1.95 -1.13 -2.03; Rh 2.05 1.18 -2.03; Rh -3.30 1.19 -2.06; Rh -0.62 -3.45 -2.06; Rh 0.72 3.51 -2.06; Rh 3.40 -1.13 -2.06"}, "other site 1": {"energy_over_the_lowest_site_eV": 0.029, "place": "an fcc hollow (above no atom of the second layer)", "nearest_neighbours_A": "3 Rh at 2.59", "height_over_the_clean_slab's_outermost_atom_A": 2.06, "most_displaced_atom_of_the_slab": "Rh, by 0.04 Å", "adatom's_Bader_charge_e": 1.23, "adatom's_Hirshfeld_moment_muB": 0.0, "change_in_the_work_function_eV": -1.03, "atoms_around_the_adatom_A": "Mg 0.00 0.00 0.00; Rh -1.37 -0.79 -2.05; Rh 0.00 1.58 -2.05; Rh 1.37 -0.79 -2.05; Rh -2.67 1.54 -2.04; Rh 0.00 -3.09 -2.04; Rh 2.68 1.54 -2.04"}}, "clean_surface": {"work_function_eV": {"PBEsol": 5.29, "r²SCAN+rVV10": 5.21, "RPBE": 4.95}, "top_layer's_d_band_centre_from_the_Fermi_level_eV": {"PBEsol": {"Rh": -1.87}}, "largest_Hirshfeld_moment_of_an_atom_muB": {"PBEsol": 0.0, "r²SCAN+rVV10": 0.5, "RPBE": 0.0}}, "free_atom": {"moment_muB": {"PBEsol": 0.0, "r²SCAN+rVV10": 0.0, "RPBE": 0.0}}, "notes_on_the_results": {"doubts": ["The clean slab is magnetic in r²SCAN+rVV10 (up to 0.50 μB on an atom), but not in PBEsol and RPBE. That magnetism may be an error of the functional, which its values then carry."]}, "run_times": ["r²SCAN+rVV10 relaxation of a bulk metal in the DFT code (1 atoms): 9 s on 8 vCPUs (AMD EPYC).", "r²SCAN+rVV10 relaxation of a clean slab (64 atoms): 1,197 s on 16 vCPUs (AMD EPYC).", "PBEsol relaxation of a bulk metal in the DFT code (1 atoms): 8 s on 8 vCPUs (AMD EPYC).", "PBEsol relaxation of a clean slab, 2 runs (64 atoms): 31 to 162 s each on 16 vCPUs (AMD EPYC).", "search for sites and paths on the learned potential PET-MAD-S v1.6.0 (65 atoms): 179 s on 8 vCPUs (AMD EPYC).", "PBEsol single points that steer the search in the DFT code, 2 runs (65 atoms): 11 to 14 s each on one H100.", "search for sites and paths on the learned potential PET-MAD-S v1.6.0, corrected to the DFT points so far, 2 runs (65 atoms): 113 to 342 s each on 8 vCPUs (AMD EPYC, Intel Xeon).", "PBEsol points that settle a minimum, and its search for lower states, in the DFT code, 2 runs (65 atoms): 29 to 31 s each on one H100.", "PBEsol points that settle a saddle, and its search for lower states, in the DFT code (65 atoms): 38 s on one H100.", "PBEsol single point of a clean slab, with the search for lower states, in the DFT code (64 atoms): 168 s on 16 vCPUs (AMD EPYC).", "PBEsol states of a free atom in the DFT code (1 atoms): 6 s on 8 vCPUs (AMD EPYC).", "PBEsol single points for the adatom's vibrations in the DFT code, 2 runs (65 atoms): 19 to 41 s each on one H100.", "r²SCAN+rVV10 single point of a clean slab, with the search for lower states, in the DFT code (64 atoms): 282 s on 16 vCPUs (AMD EPYC).", "r²SCAN+rVV10 states of a free atom in the DFT code (1 atoms): 36 s on 8 vCPUs (AMD EPYC).", "r²SCAN+rVV10 points that settle a minimum, and its search for lower states, in the DFT code, 2 runs (65 atoms): 33 to 35 s each on one H100.", "r²SCAN+rVV10 points that settle a saddle, and its search for lower states, in the DFT code (65 atoms): 46 s on one H100.", "RPBE relaxation of a bulk metal in the DFT code (1 atoms): 8 s on 8 vCPUs (AMD EPYC).", "RPBE relaxation of a clean slab, 2 runs (64 atoms): 42 to 255 s each on 16 vCPUs (AMD EPYC).", "RPBE single point of a clean slab, with the search for lower states, in the DFT code (64 atoms): 211 s on 16 vCPUs (AMD EPYC).", "RPBE states of a free atom in the DFT code (1 atoms): 7 s on 8 vCPUs (AMD EPYC).", "RPBE points that settle a minimum, and its search for lower states, in the DFT code, 2 runs (65 atoms): 28 to 29 s each on one H100.", "RPBE points that settle a saddle, and its search for lower states, in the DFT code (65 atoms): 32 s on one H100."]}